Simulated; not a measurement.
{"property": "capture of carriers at a defect's level", "host": "monoclinic HfO₂", "formula": "HfO2", "space_group": "P2_1/c", "defect": "C on a site of O next to Ta on a site of Hf", "symbol": "C_O–Ta_Hf", "level": "(+2/+1)", "lies_on": "site 1 of O's 2 kinds (4 Hf at a mean 2.20 Å in the crystal)", "method": "Every value is calculated by DFT, and not measured, in our plane-wave PAW DFT code. Each is under its method's name: the screened hybrid HSE06; DD-r²SCAN, which is r²SCAN with a share of 1/ε∞ = 0.22 of unscreened exact exchange; the middle-range hybrid HISS; or plain r²SCAN, whose gap is too narrow. The cell has 144 sites, on r²SCAN's lattice, with one mean-value k-point and smooth cutoffs centred on 510 eV (HSE06 and HISS) and 540 eV (DD-r²SCAN and r²SCAN). Each charge's start came from a search of many sites, shapes and spins in r²SCAN and HSE06, on an earlier build. HSE06 relaxed those starts. To find two states that a downhill path joins, one charge's structure is then given the other charge and relaxed. Each method relaxed both states at those spins, and followed each along the line through the minima, with closed shells kept unpolarised. Lower electronic states were searched for at both minima's structures, and not at the other points. The points take a looser SCF tolerance than the default, which moved a test's energy by under 0.2 meV. Where the carrier leaves its orbital on the defect, the difference of the two curves is extended as a straight line. Levels have Kumagai and Oba's correction (Phys. Rev. B 89, 195205), and count from that method's own band edges. The ions beyond the cell are added, as a second vibration that a point charge displaces, to the relaxation energies, Huang–Rhys factors, light, barriers and cross-sections. Cross-sections follow Alkauskas, Yan and Van de Walle (Phys. Rev. B 90, 075202), on each method's anharmonic curves. All take HSE06's electron–phonon coupling with the bands within 26 meV of the edge, uncorrected for the cell's charge, and a point charge's Sommerfeld factor at HSE06's harmonic mean mass. That analysis is by our own code. There is no spin–orbit coupling, dispersion term, vibrational entropy or narrowing of the gap by vibrations.", "lab_check": {"result": "This kind missed most of the marks that were set before it was compared with measurements. Only its levels passed. The figures are HSE06's, mostly for Si, Ge and GaN, and no gate oxide or silicon nitride was checked.", "levels": "Passed in HSE06 and DD-r²SCAN, and missed in the other two. 55 of 57 were found, and missed by 0.13 eV on average (10% of the gap), and by up to 0.67. DD-r²SCAN's missed by 0.13, HISS's by 0.18 and r²SCAN's by 0.28. Differences within a host missed by 0.14 eV, which is 90% of their mean size, though those over 0.2 eV had the right sign in 93% of pairs. The only three in oxides (Ga₂O₃ and ZnO) were all about 0.4 eV too shallow (34 to 71% of their depth). HSE06's gaps of GaN and AlN are 8% too narrow, and the other hybrids' 5 to 16% too wide. Oxides' gaps may be further off.", "relaxation_energies": "Missed. 20 were too large by 0.17 eV on average (53% of the measured mean), as an offset and not a factor, and the other hybrids' were larger still. In GaN about 0.07 eV of that comes from how the measured ones are defined. Changes within a host were good to 28%, and those over 0.1 eV had the right sign in 96% of pairs. Ten phonon energies were 37% too low, largely as they leave out the ions beyond the cell.", "light": "Missed. All 16 energies were too low, by 0.45 eV on average (17%; DD-r²SCAN's missed by 12% and HISS's by 11%) and by up to 1.3 in ZnO, though changes over 0.2 eV within a host all had the right sign. Ten widths in GaN were within 11% on average, but their order was unreliable.", "cross_sections": "Missed badly. 30 of 44 got a value. The 16 that release under three times their relaxation energy were off by a median factor of 10, and by up to 10⁵. The other 14 were off by a median factor of about 6,000, and by up to 10¹⁰ or more, nearly all too low, as were all 7 at attractive centres.", "barriers": "Missed. The cross-sections' own had a value for only 11, which missed by 0.02 eV on average, or as much as their size. Of the 16 classical barriers on the curves, 8 were under 0.1 eV, and the rest were 0.12 to 2.3 eV. So a high barrier or a small cross-section here doesn't show that the real capture is slow."}, "known_error": "A random sample, of 69 levels of 25 defects, was repeated in HSE06 in a cell about twice as large, at one k-point. In gaps over 2 eV the levels moved by 0.3% of the gap on average, the relaxation energies by 1.5% of their mean and the barriers by 5% of theirs. In narrower gaps those were 1.3%, 7% and 27%, the last mostly in a few cases. Cross-sections typically moved under twofold, but at worst by over 10⁵ (in Ge). By the later, fuller set of those repeats, about one in nine distances between the minima, and one in seven Huang–Rhys factors, moved by 10% or more. Searching 26 crossings in all coordinates changed their barriers by about 20% of their mean, and lowered 5 by over 0.1 eV. In a small cell, VASP's HSE06 repeated 172 sums of the two relaxation energies to 0.3% of their mean in the wider gaps, and to 0.5% in the narrower. In one more it ended in another electronic state, and was 55% higher. A barrier that rests on an extended curve is rough. Searching 61 defects again, with three times the random moves, found a lower state at 7 of their 183 stable charges (4%).", "definitions": "Q is the mass-weighted distance along the straight line from the higher charge's minimum (x = 0) to the lower's (x = 1). A charge's relaxation energy is its energy at the other's structure above its own minimum. Its phonon energy is from the cell's curvature along Q about that minimum, and its Huang–Rhys factor counts the phonons in its relaxation. A barrier on the curves is the least classical energy at which the two states meet, with the carrier at its band's edge. Tunnelling or a crossing off the line can make a real activation energy far lower, and a repulsive centre's field adds to it. Marcus's is (released − λ)²/4λ, for the mean relaxation energy λ, where the two are within twofold. A capture is inverted if it releases more than the final charge's relaxation energy. Light's energies are vertical ones, between the level and that band's edge. They're given where they lie in the gap and both charges keep the carrier on the defect, and don't show that it glows. A width is at half height, for a Gaussian. It takes one vibration along the line for all those in the cell, and so is narrower than they would give wherever soft and stiff ones both take part. A cross-section is for direct capture by many phonons alone, into one final structure, and is the coefficient over √(3kT/m), with the density-of-states mass. It leaves out capture through excited or hydrogen-like states, other vibrations, Auger capture and light, so a real one can be far larger. The carrier is taken to be in its band, though many oxides trap holes by themselves. A host's atom between the sites, with an empty site beside it, has sometimes just swung aside by about 1 Å, with its bonds whole. A small v is a vacancy.", "notes_with_values_in_HSE06_unless_they_name_another_method": ["In this host HSE06 traps a hole with no defect, about 0.11 eV from its band's edge. So a defect binds one only by as much as its level is deeper than that.", "Some of these results are doubtful; see the notes after them."], "band_gap_eV": {"HSE06": 5.72, "DD-r²SCAN": 6.58, "HISS": 6.58, "r²SCAN": 4.59}, "level_above_valence_band_eV": {"HSE06": 2.4, "DD-r²SCAN": 2.9, "HISS": 3.0, "r²SCAN": 1.66}, "distance_between_the_minima_u½Å": {"HSE06": 2.92, "DD-r²SCAN": 2.95, "HISS": 2.96, "r²SCAN": 2.89}, "longest_move_of_an_atom_Å": {"HSE06": 0.14, "DD-r²SCAN": 0.14, "HISS": 0.13, "r²SCAN": 0.15}, "part_of_each_relaxation_energy_from_ions_beyond_the_cell_eV": 0.28, "states": [{"charge": 2, "net_spin_μB": 1, "structure_in_HSE06": "One C lies 0.58 Å from a 4-fold site of O, with 1 O at 1.41 Å, 1 Ta at 2.05 Å and 3 Hf at 2.26 to 2.52 Å. One Ta lies on a 7-fold site of Hf, with 6 O at 1.92 to 2.29 Å and 1 C at 2.05 Å. Those two atoms are 2.05 Å apart. Of the host's other atoms, these have drawn apart: Hf–O from 2.05 to 2.68 Å.", "relaxation_energy_eV": {"HSE06": 1.18, "DD-r²SCAN": 1.22, "HISS": 1.28, "r²SCAN": 1.11}, "phonon_energy_meV": {"HSE06": 31, "DD-r²SCAN": 31, "HISS": 32, "r²SCAN": 30}, "Huang_Rhys_factor": {"HSE06": 33.0, "DD-r²SCAN": 34.0, "HISS": 35.0, "r²SCAN": 31.0}}, {"charge": 1, "net_spin_μB": 0, "structure_in_HSE06": "One C lies 0.44 Å from a 4-fold site of O, with 1 O at 1.56 Å, 1 Ta at 2.00 Å and 3 Hf at 2.25 to 2.37 Å. One Ta lies on a 7-fold site of Hf, with 6 O at 1.94 to 2.35 Å and 1 C at 2.00 Å. Those two atoms are 2.00 Å apart.", "relaxation_energy_eV": {"HSE06": 1.17, "DD-r²SCAN": 1.21, "HISS": 1.26, "r²SCAN": 1.11}, "phonon_energy_meV": {"HSE06": 29, "DD-r²SCAN": 30, "HISS": 30, "r²SCAN": 29}, "Huang_Rhys_factor": {"HSE06": 34.0, "DD-r²SCAN": 35.0, "HISS": 35.0, "r²SCAN": 32.0}}], "electron_capture": {"reaction": "C_O–Ta_Hf(+2) + e⁻ → C_O–Ta_Hf(+1)", "centre": "attractive", "energy_released_eV": {"HSE06": 3.32, "DD-r²SCAN": 3.68, "HISS": 3.57, "r²SCAN": 2.92}, "Marcus's_barrier_eV": {"HSE06": 0.98, "DD-r²SCAN": 1.24, "HISS": 1.05, "r²SCAN": 0.74}, "emitted_light_eV": {"HSE06": 2.15, "DD-r²SCAN": 2.47, "HISS": 2.31, "r²SCAN": 1.81}, "its_width_at_0_K_eV": {"HSE06": 0.52, "DD-r²SCAN": 0.53, "HISS": 0.54, "r²SCAN": 0.51}, "absorbed_light_that_frees_the_carrier_eV": {"HSE06": 4.51, "DD-r²SCAN": 4.91, "HISS": 4.85, "r²SCAN": 4.03}, "doubts_on_the_cross_section": "An attractive centre often captures much faster through its hydrogen-like states.", "direct_multiphonon_cross_section_at_300_K_cm²": {"HSE06": 6.1e-23, "DD-r²SCAN": "under 1e-24", "HISS": 8.2e-24, "r²SCAN": 1.3e-20}, "in_HSE06": {"coupling_eV_per_u½Å": 0.036, "coupling_taken_at": "C_O–Ta_Hf(+1)", "Sommerfeld_factor_at_300_K": 21.0, "coefficient_at_300_K_cm³_per_s": 5.7e-16, "cross_section_cm²": {"150 K": 3e-24, "450 K": 1.5e-21}, "its_activation_energy_near_300_K_eV": 0.18}}, "hole_capture": {"reaction": "C_O–Ta_Hf(+1) + h⁺ → C_O–Ta_Hf(+2)", "centre": "repulsive", "energy_released_eV": {"HSE06": 2.4, "DD-r²SCAN": 2.9, "HISS": 3.0, "r²SCAN": 1.66}, "barrier_on_the_curves_eV": {"r²SCAN": 0.08}, "Marcus's_barrier_eV": {"HSE06": 0.31, "DD-r²SCAN": 0.58, "HISS": 0.6, "r²SCAN": 0.07}, "emitted_light_eV": {"HSE06": 1.21, "DD-r²SCAN": 1.67, "HISS": 1.73, "r²SCAN": 0.55}, "its_width_at_0_K_eV": {"HSE06": 0.52, "DD-r²SCAN": 0.53, "HISS": 0.54}, "absorbed_light_that_frees_the_carrier_eV": {"HSE06": 3.57, "DD-r²SCAN": 4.11, "HISS": 4.26, "r²SCAN": 2.78}, "doubts_on_the_cross_section": "The coupling along the line is very weak, as it is where symmetry forbids it, so other vibrations, or a band just past the edge, may carry the capture.", "direct_multiphonon_cross_section_at_300_K_cm²": {"HSE06": 9.6e-24, "DD-r²SCAN": "under 1e-24", "HISS": "under 1e-24", "r²SCAN": 4.5e-21}, "in_HSE06": {"coupling_eV_per_u½Å": 0.0008, "coupling_taken_at": "C_O–Ta_Hf(+2)", "Sommerfeld_factor_at_300_K": 0.0014, "coefficient_at_300_K_cm³_per_s": 6.3e-17, "cross_section_cm²": {"150 K": "under 1e-24", "450 K": 1.2e-22}, "its_activation_energy_near_300_K_eV": 0.16}}, "agreement_between_methods": {"the_level_lies": {"in the gap's lower half": "HSE06, DD-r²SCAN, HISS and r²SCAN"}, "the_lower_barrier_on_the_curves_is": {"the hole's": "HSE06, DD-r²SCAN, HISS and r²SCAN"}, "the_electron's_capture_is": {"inverted": "HSE06, DD-r²SCAN, HISS and r²SCAN"}, "the_hole's_capture_is": {"inverted": "HSE06, DD-r²SCAN, HISS and r²SCAN"}, "range_of_λ_among_the_hybrids_as_percent_of_its_mean": 7}, "atoms_in_HSE06": {"orbital_that_takes_the_carrier": "By Löwdin's projections at x = 0.5 and one k-point, which can make like atoms differ, it has 47% on C1 (mostly p), 14% on O1 (mostly p), 7% on Ta1 (mostly d), 7% on Hf2 (mostly d) and 5% on Hf3 (mostly d), and 1% on the half of the atoms that is furthest from the defect.", "bonds_and_near_distances_that_change_most_Å_from_+2_to_+1": ["Hf2–O1 3.170 → 2.999", "Hf3–C1 2.524 → 2.370", "Hf2–C1 2.478 → 2.329", "O1–C1 1.414 → 1.561", "Hf2–O9 2.009 → 2.086", "Hf4–O1 2.677 → 2.603"], "columns": "atom | place at x = 0, in Å from the defect's middle | move to x = 1, in Å | moments at x = 0 and 1, in μB | Bader charges likewise", "nearest_atoms": ["C1 | 0.55 0.56 -0.66 | 0.14 0.00 0.03 | 0.47 0.00 | -0.56 -1.06", "Ta1 | -0.55 -0.56 0.66 | 0.06 0.07 -0.05 | 0.04 0.00 | 2.91 2.87", "O2 | -1.67 0.91 1.19 | 0.00 0.03 -0.01 | 0.01 0.00 | -1.30 -1.32", "O3 | 0.15 -1.94 1.87 | 0.02 0.02 -0.01 | 0.00 0.00 | -1.37 -1.38", "O4 | -2.16 -1.52 0.09 | 0.02 0.03 0.01 | 0.00 0.00 | -1.34 -1.35", "O5 | 0.63 0.54 2.08 | 0.01 0.01 0.01 | 0.01 0.00 | -1.39 -1.38", "Hf1 | 0.05 1.92 -2.39 | -0.01 -0.03 0.07 | 0.02 0.00 | 2.71 2.70", "O6 | 0.56 -2.02 -0.71 | 0.01 -0.09 -0.01 | 0.04 0.00 | -1.38 -1.38", "Hf2 | 2.19 -0.91 -1.80 | -0.07 0.03 0.03 | 0.08 0.00 | 2.73 2.72", "Hf3 | 1.74 2.18 0.86 | -0.05 -0.03 -0.05 | 0.05 0.00 | 2.74 2.72", "O7 | 0.66 3.23 -0.82 | -0.01 0.06 -0.01 | 0.03 0.00 | -1.41 -1.41", "O8 | 1.56 0.61 -3.22 | 0.00 0.01 -0.01 | 0.01 0.00 | -1.41 -1.41", "Hf4 | -3.03 -0.94 -1.77 | 0.06 0.01 0.01 | 0.00 0.00 | 2.76 2.77", "O9 | 3.36 -2.39 -2.49 | -0.01 -0.02 0.01 | 0.01 0.00 | -1.35 -1.36"]}, "curves_in_HSE06": {"columns": "x | Q in u½Å | the cell's energy in eV above its own minimum, of C_O–Ta_Hf(+2) | of C_O–Ta_Hf(+1). Brackets mark a point that the curve leaves out, as one charge's electrons are changing their state there or before it, and a dash one that wasn't obtained.", "points": ["-1.59 | -4.63 | 2.610 | (5.857)", "-1.18 | -3.44 | 1.409 | 4.214", "-0.78 | -2.29 | 0.609 | 2.835", "-0.39 | -1.13 | 0.146 | 1.718", "0.00 | 0.00 | 0.000 | 0.891", "0.25 | 0.73 | 0.059 | 0.500", "0.50 | 1.46 | 0.231 | 0.222", "0.75 | 2.19 | 0.513 | 0.055", "1.00 | 2.92 | 0.900 | 0.000", "1.40 | 4.08 | 1.714 | 0.140", "1.82 | 5.32 | 2.829 | 0.599", "2.26 | 6.60 | (3.929) | 1.399", "2.72 | 7.93 | – | 2.598"]}, "host_crystal": {"primitive_cell_Å": ["5.1136 0.0000 -0.0068", "0.0000 5.1816 0.0000", "-0.8647 0.0000 5.2237"], "supercell_matrix": [[-1, 2, -1], [1, 2, 1], [2, -1, -1]], "nearest_image_Å": 12.4, "means_over_directions_in_r²SCAN": {"optical_permittivity": 4.55, "static_permittivity": 17.6, "mean_longitudinal_optical_phonon_meV": 83}, "masses_of_one_band_and_valley_in_HSE06": {"electron": {"density_of_states": 1.6, "harmonic_mean": 1.3}, "hole": {"density_of_states": 3.1, "harmonic_mean": 2.7}}}, "notes_on_the_results": {"notes_with_values_in_HSE06_unless_they_name_another_method": ["This C_O–Ta_Hf(+2) lies 0.31 eV above the lowest that was found at that charge, which lies on site 2 of O's 2 kinds (3 Hf at a mean 2.08 Å in the crystal). The level between the two charges' lowest states, which needs a change of site, is at 2.70 eV from the valence band's edge.", "C_O–Ta_Hf(+1) is never the lowest charge (a negative U), by at least 0.04 eV: +2 and -1 are equal at 2.66 eV from the valence band's edge, though their lowest states and its own aren't all on one kind of site."]}, "run_times": ["HSE06 relaxation and search for lower electronic states in our DFT code, 4 runs (144 atoms): 31 to 52 s each on one H100.", "HSE06 in our DFT code: both charges' relaxations, the points of both curves, and the searches for lower electronic states (144 atoms): 262 s on one H100.", "HSE06 relaxation of the perfect supercell, and band edges in the primitive cell, in our DFT code (144 atoms): 19 s on one H200.", "HSE06 electron–phonon couplings with the band edges in our DFT code (144 atoms): 173 s on one H100.", "DD-r²SCAN in our DFT code: both charges' relaxations, the points of both curves, and the searches for lower electronic states (144 atoms): 385 s on one H100.", "DD-r²SCAN relaxation of the perfect supercell, and band edges in the primitive cell, in our DFT code (144 atoms): 17 s on one H200.", "HISS in our DFT code: both charges' relaxations, the points of both curves, and the searches for lower electronic states (144 atoms): 365 s on one H100.", "HISS relaxation of the perfect supercell, and band edges in the primitive cell, in our DFT code (144 atoms): 49 s on one H200.", "r²SCAN in our DFT code: both charges' relaxations, the points of both curves, and the searches for lower electronic states (144 atoms): 1,472 s on 32 vCPUs (AMD EPYC 9755).", "r²SCAN relaxation of the perfect supercell, and band edges in the primitive cell, in our DFT code (144 atoms): 20 s on 32 vCPUs (AMD EPYC)."]}